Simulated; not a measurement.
{"defect": "interstitial Cu", "place": "0.2 Å into the amorphous InGaZnO₄ from interface 2, amorphous InGaZnO₄ over amorphous SiO₂", "stack": "amorphous SiO₂ on amorphous InGaZnO₄", "series": ["an interstitial at one place by the interface (at atom O222) in a stack of amorphous SiO₂ on amorphous InGaZnO₄, by its element"], "model": "The clean cell has 245 atoms and is 11.0 × 11.0 Å in the plane. It repeats 14 Å of amorphous InGaZnO₄ and 12 Å of amorphous SiO₂, with no vacuum. The periodic stack has 14 Å of amorphous InGaZnO₄ and 12 Å of amorphous SiO₂, with two abrupt interfaces and no hydrogen. Both glasses were melted and quenched together, with walls to keep their cations from mixing, on the learned potential NEP89, and then annealed on the learned potential PET-MAD, while a restraint kept the layers from polarising along the normal. This one was chosen from 8 that r²SCAN relaxed, by their energies, gaps, built-in fields and odd coordinations. r²SCAN aged it by keeping whichever of 644 local disturbances lowered it, and relaxed its atoms and its period at a fixed area. The disorder of so small a cell leaves a built-in field of about 0.6 V/nm in the amorphous SiO₂, in r²SCAN. It is one model of many possible local structures.", "method": "Plane-wave PAW DFT in our DFT code, with waves that fade out about a cutoff of 510 eV and end at 561, the one k-point (¼, ¼, ¼) and 0.01 eV of Gaussian smearing. The meta-GGA r²SCAN and the screened hybrid HSE06 each relaxed all the atoms, at a fixed lattice. The learned potential PET-MAD, which knows no charge, relaxed 74 starts near this site and proposed 28 forms. Rough neutral single points, and then the relaxed states' orbitals, suggested which charges could be stable with the Fermi level between about -1.2 and 4.2 eV on HSE06's scale below. No charge past ±4 was tried, nor past ±2 in a cell that differs from the clean one only by an O atom or an added H. r²SCAN relaxed the likeliest forms, and some that were built by rule, with the charge +4, +3, +2, +1 or 0. In each charge that it held, it also relaxed any new form among the lowest two that another learned potential found from those forms and 32 or more distortions. That search had two rounds, whose starts and forms are counted together, repeats included. The second had more and other distortions, and handed up to twice as many forms to r²SCAN. HSE06 relaxed the lowest of them and further starts, with the charge +3, +2 or +1. Each charge's lowest state was then solved again, in every functional, with a free spin and a search for lower electronic states. A charge counts only if it stays at the defect. Its periodic images are removed by this study's own solution of Komsa and Pasquarello's model, with a Gaussian charge and a fitted dipole between layers of calculated permittivity, lined up at the far atoms. As a check, HSE06 relaxed each state again in a cell of twice the area, without that search. A layer's band edges are calculated apart, in the same functional on a k-mesh, and lined up by the potential at its inner atoms. They are the bulk material's, and lack a thin layer's confinement, though a monolayer's are those of the lone sheet. A crystal's have r²SCAN's shift from spin–orbit coupling, which nothing else has, and a glass's lie in the tails of its bands. No energy has vibrations or temperature.", "known_errors": "Against 10 measured levels of dangling bonds at Si and SiC under SiO₂, HSE06 was 0.58 eV off on average (28% of the gap). That failed our check, as it did no better between like cases than predicting no change. On Si its +1/0 levels were on average 0.31 eV too low (28%), and its 0/−1 levels 0.13 eV too high (12%). Against 46 measured levels of main-group defects in bulk crystals, placed in the middle of such stacks' channels, HSE06 gave a value for 43, and was 0.13 eV off on average (7% of the gap). That missed our marks, but beat predicting no change between like cases. Against 24 measured levels of transition metals placed likewise, HSE06 was 0.18 eV off on average (13% of the gap). That passed our check. Against 9 measured levels in insulators, which are less surely assigned, HSE06 gave a value for 7, and was 0.54 eV off on average (8% of the insulator's calculated gap), mostly too low. That missed our marks, but beat predicting no change between like cases. Against 36 measured valence offsets at insulators, HSE06 was 0.73 eV off on average (36% of their size), mostly too low. That missed our marks, but beat predicting no change between like cases. HSE06's isotropic hyperfine couplings were a median of 22% from 9 measured ones. That missed our marks, but beat predicting no change between like cases. This stack's HSE06 barrier for holes from amorphous InGaZnO₄ into amorphous SiO₂, as a mean over its interfaces, is 0.81 eV (51%) under one laboratory's measurement. A 4×4 k-mesh moved r²SCAN's formation energies of seven defects by up to 0.03 eV (about 1%) in a stack on Si that is 12 Å wide, and a Si vacancy's by 0.18 eV (about 5%) in one of 11 Å. The search for forms had one round unless the method says two, and it can miss a lower one, above all in a glass. After one round, a harder search put some charge over 0.1 eV lower in r²SCAN in 18 of 70 random defects, by 0.55 eV on average (19% of those formation energies) and up to 1.3. After two, a third round did so in 8 of 50 others, by 0.47 eV on average (23% of those formation energies) and up to 1.0. A state with fewer than two unpaired electrons had our DFT code's light search for lower electronic states, and its standard one lowered none of 180 such states. In 139 defects, VASP's r²SCAN levels on the same structures differed by 0.02 eV on average (0.8% of the first layer's HSE06 gap).", "notes": ["A cell of twice the area moves HSE06's energy of charge +3 by +0.54 eV and +2 by +0.25 eV, so the values aren't converged to better than that.", "In a cell of twice the area, charge +2 relaxed to other bonds, which is part of its change there.", "A level within about 1 eV of an edge of amorphous InGaZnO₄ may be that of a carrier which the glass traps by itself, beside the defect.", "At a level outside the gap of amorphous InGaZnO₄, one of the two charges would in time give its carrier to those bands. It stays at the defect here, since this thin cell's gap is wider or its own atoms hold it."], "conventions": "Edges, levels and orbitals count from each functional's own valence edge of amorphous InGaZnO₄, where that layer comes nearest to the defect. A formation energy has the Fermi level there, and exchanges atoms with fcc Cu. A solid element has its r²SCAN structure, a dense k-mesh, and no spin unless it's Cr, Mn, Fe, Co or Ni. A hybrid's energy for a metal is a doubtful zero, as the program often warned there of an unstable state, and its search lowered Co and Ni by 0.1 to 0.3 eV an atom. Atoms keep their numbers in the clean stack. The near atoms' places count from the defect's centre, with z across the layers. Each is at its periodic image nearest that, so a bond may cross the cell's edge. An IAO charge is an atom's charge in our DFT code's intrinsic atomic orbitals. A distortion includes any shift of whole layers against each other, which so small a cell can exaggerate.", "band_edges_eV": {"HSE06": {"amorphous InGaZnO₄": {"valence": 0.0, "conduction": 2.62}, "amorphous SiO₂": {"valence": -1.16, "conduction": 6.31}}, "HISS": {"amorphous InGaZnO₄": {"valence": 0.0, "conduction": 3.55}, "amorphous SiO₂": {"valence": -1.32, "conduction": 7.22}}, "TASK": {"amorphous InGaZnO₄": {"valence": 0.0, "conduction": 2.47}, "amorphous SiO₂": {"valence": -1.38, "conduction": 7.12}}, "r²SCAN": {"amorphous InGaZnO₄": {"valence": 0.0, "conduction": 1.51}, "amorphous SiO₂": {"valence": -1.17, "conduction": 5.19}}}, "lowest held charges as the Fermi level rises through the gap of amorphous InGaZnO₄": {"HSE06": ["+2", "+1"], "HISS": ["+2", "+1"], "TASK": ["+2", "+1"], "r²SCAN": ["+2", "+1"]}, "charge_transition_levels": [{"charges": "+3/+2", "eV": {"HSE06": -0.29, "HISS": -0.17, "TASK": -0.33}, "against amorphous InGaZnO₄": {"under the valence edge": ["HSE06", "HISS", "TASK"]}, "in_HSE06": {"both_charges_can_be_the_lowest": true, "mass_weighted_distortion_angstrom_root_u": 7.5, "note": "The two charges differ in their bonds, so the distortion and any relaxation energy include that rebonding, which may have a barrier.", "from the edges of amorphous InGaZnO₄, eV": {"over_valence": -0.29, "under_conduction": 2.92}, "from the edges of amorphous SiO₂, eV": {"over_valence": 0.86, "under_conduction": 6.61}, "at the fixed atoms of charge +3": {"vertical_level_eV": 0.88, "relaxation_energy_eV": 1.17}, "eV in a cell of twice the area": -0.58}}, {"charges": "+2/+1", "eV": {"HSE06": 2.16, "HISS": 2.65, "TASK": 1.31, "r²SCAN": 1.27}, "against amorphous InGaZnO₄": {"in the gap": ["HSE06", "HISS", "TASK", "r²SCAN"]}, "in_HSE06": {"both_charges_can_be_the_lowest": true, "mass_weighted_distortion_angstrom_root_u": 19.5, "note": "The two charges differ in their bonds, so the distortion and any relaxation energy include that rebonding, which may have a barrier.", "from the edges of amorphous InGaZnO₄, eV": {"over_valence": 2.16, "under_conduction": 0.46}, "from the edges of amorphous SiO₂, eV": {"over_valence": 3.32, "under_conduction": 4.15}, "eV in a cell of twice the area": 1.91}}], "U = E(q+1) + E(q−1) − 2E(q), in eV, by q": {"+2": {"HSE06": 2.46, "HISS": 2.82, "TASK": 1.65}}, "charge_states": [{"charge": "+3", "formation_energy_eV": {"HSE06": -3.77, "HISS": -5.13}, "in_HSE06": {"net_spin_moment_mu_B": 0, "atoms": [{"atom": "Cu246", "bonds_angstrom": {"O99": 1.742, "O222": 1.841, "O211": 1.912, "O213": 1.917}, "bond_angles_degrees": [83.8, 92.0, 95.0, 105.7, 140.9, 152.1], "iao_charge": 1.44}, {"atom": "Ga17", "bonds_angstrom": {"O108": 1.815, "O189": 1.824, "O140": 1.851, "O114": 1.86}, "bond_angles_degrees": [96.4, 99.0, 109.5, 113.5, 114.0, 120.9], "iao_charge": 1.07, "iao_charge_in_the_clean_stack": 1.08}, {"atom": "O181", "bonds_angstrom": {"Zn57": 1.939, "Ga2": 1.951, "Zn55": 1.96, "Zn59": 2.051}, "bond_angles_degrees": [93.1, 93.3, 110.1, 110.9, 115.3, 127.7], "iao_charge": -1.19, "iao_charge_in_the_clean_stack": -1.08}, {"atom": "In27", "bonds_angstrom": {"O231": 2.07, "O89": 2.136, "O192": 2.169, "O221": 2.171, "O232": 2.26, "O121": 2.27}, "iao_charge": 1.17, "iao_charge_in_the_clean_stack": 1.17}, {"atom": "O225", "bonds_angstrom": {"Zn47": 1.95, "Zn45": 2.005, "In35": 2.119, "Zn51": 2.204}, "bond_angles_degrees": [80.7, 82.1, 88.3, 98.4, 127.0, 131.3], "iao_charge": -1.24, "iao_charge_in_the_clean_stack": -1.12}, {"atom": "In39", "bonds_angstrom": {"O117": 2.023, "O92": 2.044, "O180": 2.068, "O228": 2.086}, "bond_angles_degrees": [83.2, 102.3, 111.3, 111.6, 122.9, 123.7], "iao_charge": 1.3, "iao_charge_in_the_clean_stack": 1.26}, {"atom": "O90", "bonds_angstrom": {"Si152": 1.629, "Si155": 1.633}, "bond_angles_degrees": [125.2], "iao_charge": -0.92, "iao_charge_in_the_clean_stack": -0.99}, {"atom": "Zn51", "bonds_angstrom": {"O106": 1.886, "O187": 1.972, "O122": 2.026, "O225": 2.204}, "bond_angles_degrees": [76.5, 85.6, 85.8, 88.4, 122.7, 143.0], "iao_charge": 1.5, "iao_charge_in_the_clean_stack": 1.51}], "new_bonds_angstrom": {"In23–O204": 2.34, "Zn51–O225": 2.2, "Zn55–O189": 2.15, "Zn59–O181": 2.05, "O90–Si152": 1.63, "O99–Cu246": 1.74, "O211–Cu246": 1.91, "O213–Cu246": 1.92, "O222–Cu246": 1.84}, "broken_bonds_angstrom": {"Ga17–O181": 3.03, "In27–O225": 3.4, "In39–O90": 3.46, "Zn51–O201": 2.95, "Zn59–O90": 3.7, "Zn59–O222": 3.25, "O99–Si152": 3.01}, "largest_move_of_a_host_atom_angstrom": {"within 5 Å": 1.14, "beyond": 0.69}, "hirshfeld_spins": {"Cu246": 0.21, "O99": -0.19}, "localised_orbitals": [{"eV": 0.34, "spin": "up", "filling": 0.0, "share_on_the_near_atoms": 0.94, "largest_shares": {"Cu246": 0.35, "O99": 0.29, "O222": 0.15, "O213": 0.06}}, {"eV": 0.99, "spin": "down", "filling": 0.0, "share_on_the_near_atoms": 0.96, "largest_shares": {"Cu246": 0.55, "O222": 0.12, "O99": 0.11}}], "included_correction_for_periodic_images_eV": 0.22, "near_atoms_angstrom": {"Cu246": [0.39, 0.95, -0.44], "O211": [-1.37, 0.29, -0.13], "O213": [1.57, -0.33, 0.35], "Si156": [-2.01, -1.23, -0.21], "O99": [-0.07, 2.02, -1.74], "O222": [1.6, 2.17, 0.22], "O81": [-1.42, -2.12, 1.03], "In29": [1.64, 0.86, 2.17], "O195": [-1.62, -1.99, -1.56], "Si153": [2.87, -0.61, -0.71], "O115": [0.39, -0.91, 2.89], "Zn43": [-2.49, 1.88, 0.29], "Ga6": [0.37, -2.61, 1.86], "O118": [2.87, 0.81, -1.57], "O94": [2.41, -2.03, -1.36], "O218": [0.01, 1.78, 3.03], "Si152": [2.8, 2.32, -0.91], "O122": [3.19, -0.37, 3.02], "O90": [4.14, 2.54, 0.0], "O232": [-2.78, 0.65, 4.2], "Zn59": [2.25, 4.1, 2.76], "O180": [3.86, -3.86, -0.29], "Zn47": [-3.9, -0.85, 3.88], "O187": [-5.12, -0.3, 2.3], "Zn51": [4.7, -1.71, 3.01], "O92": [-4.67, -3.65, 0.87], "Si155": [-5.36, 2.8, -0.59], "In35": [4.65, 1.02, 3.8], "Zn57": [3.16, -4.25, 3.52], "O140": [2.35, -2.22, 5.52], "O192": [-1.09, 1.63, 6.19], "O228": [-4.87, 4.29, -0.11], "Zn55": [0.15, -5.25, 3.94], "O117": [3.99, 5.1, 2.4], "O106": [4.69, -3.27, 4.07], "O189": [-0.12, -4.23, 5.81], "O181": [2.04, 5.4, 4.34], "In27": [-3.21, 1.2, 6.35], "In39": [5.0, -5.21, 0.79], "O225": [5.41, -0.67, 4.82], "O89": [-4.07, 2.9, 5.38], "Ga17": [1.43, -3.53, 6.46], "O231": [-3.14, -0.79, 6.92], "Zn45": [4.49, -2.08, 5.91], "Ga2": [2.81, 4.78, 6.02], "O114": [1.2, -2.54, 8.01], "O108": [2.6, -4.77, 7.08], "O221": [-2.78, 2.06, 8.3], "O121": [-5.15, 1.57, 7.46]}}, "change of HSE06's formation energy in a cell of twice the area, eV": 0.54}, {"charge": "+2", "formation_energy_eV": {"HSE06": -4.07, "HISS": -5.3, "r²SCAN": -2.1}, "in_HSE06": {"net_spin_moment_mu_B": 1, "atoms": [{"atom": "Cu246", "bonds_angstrom": {"O99": 1.81, "O211": 1.946, "O213": 2.01, "O118": 2.245}, "bond_angles_degrees": [70.4, 85.6, 101.6, 103.4, 147.5, 172.7], "iao_charge": 1.35}, {"atom": "Ga17", "bonds_angstrom": {"O108": 1.821, "O189": 1.821, "O140": 1.85, "O114": 1.868}, "bond_angles_degrees": [95.9, 98.7, 110.1, 113.4, 113.5, 121.5], "iao_charge": 1.07, "iao_charge_in_the_clean_stack": 1.08}, {"atom": "O181", "bonds_angstrom": {"Ga2": 1.887, "Zn57": 1.92, "Zn55": 1.933}, "bond_angles_degrees": [108.6, 112.1, 128.9], "iao_charge": -1.16, "iao_charge_in_the_clean_stack": -1.08}, {"atom": "In27", "bonds_angstrom": {"O231": 2.072, "O89": 2.13, "O192": 2.175, "O221": 2.178, "O232": 2.248, "O121": 2.262}, "iao_charge": 1.17, "iao_charge_in_the_clean_stack": 1.17}, {"atom": "O225", "bonds_angstrom": {"Zn47": 1.953, "Zn45": 1.999, "In35": 2.124, "Zn51": 2.21}, "bond_angles_degrees": [80.7, 82.1, 88.3, 98.9, 127.3, 130.5], "iao_charge": -1.24, "iao_charge_in_the_clean_stack": -1.12}, {"atom": "In39", "bonds_angstrom": {"O117": 2.032, "O92": 2.044, "O180": 2.083, "O228": 2.083}, "bond_angles_degrees": [82.4, 103.0, 110.0, 111.4, 123.4, 125.0], "iao_charge": 1.29, "iao_charge_in_the_clean_stack": 1.26}, {"atom": "O90", "bonds_angstrom": {"Si155": 1.609, "Si152": 1.63}, "bond_angles_degrees": [136.6], "iao_charge": -0.93, "iao_charge_in_the_clean_stack": -0.99}, {"atom": "Zn51", "bonds_angstrom": {"O106": 1.889, "O187": 1.98, "O122": 2.018, "O225": 2.21}, "bond_angles_degrees": [76.3, 85.3, 86.4, 88.8, 122.4, 143.1], "iao_charge": 1.5, "iao_charge_in_the_clean_stack": 1.51}], "new_bonds_angstrom": {"In23–O204": 2.34, "Zn45–O140": 2.17, "Zn51–O225": 2.21, "Zn55–O189": 2.24, "O90–Si152": 1.63, "O99–Cu246": 1.81, "O118–Cu246": 2.25, "O211–Cu246": 1.95, "O213–Cu246": 2.01}, "broken_bonds_angstrom": {"Ga17–O181": 3.05, "In27–O225": 3.41, "In39–O90": 3.52, "Zn51–O201": 2.94, "Zn59–O90": 3.53, "O99–Si152": 2.73}, "largest_move_of_a_host_atom_angstrom": {"within 5 Å": 1.23, "beyond": 0.73}, "hirshfeld_spins": {"Cu246": 0.75}, "hyperfine_couplings_MHz": [{"atom": "Cu246", "isotope": "Cu-63", "isotropic": -267.9, "principal_values": [-820.1, -76.6, 92.9]}, {"atom": "O211", "isotope": "O-17", "isotropic": -57.7, "principal_values": [-78.7, -47.3, -47.3]}, {"atom": "O99", "isotope": "O-17", "isotropic": -34.9, "principal_values": [-64.1, -20.7, -19.9]}, {"atom": "O118", "isotope": "O-17", "isotropic": -20.3, "principal_values": [-39.3, -10.8, -10.7]}], "localised_orbitals": [{"eV": 2.91, "spin": "down", "filling": 0.0, "share_on_the_near_atoms": 0.95, "largest_shares": {"Cu246": 0.71}}], "included_correction_for_periodic_images_eV": 0.06, "near_atoms_angstrom": {"Cu246": [0.43, 0.7, -0.73], "O211": [-1.38, 0.28, -0.15], "O213": [1.58, -0.45, 0.45], "Si156": [-2.03, -1.21, -0.2], "O81": [-1.45, -2.1, 1.03], "O99": [0.18, 2.3, -1.53], "In29": [1.6, 0.89, 2.14], "Si153": [2.84, -0.59, -0.62], "O195": [-1.65, -2.0, -1.55], "O118": [2.58, 0.92, -1.34], "Zn43": [-2.38, 1.9, 0.27], "O115": [0.35, -0.89, 2.92], "Ga6": [0.36, -2.56, 1.84], "O222": [1.9, 2.49, 0.74], "O94": [2.44, -1.98, -1.38], "O218": [0.03, 1.84, 3.12], "Si152": [2.76, 2.45, -0.64], "O122": [3.16, -0.36, 3.02], "O90": [4.29, 2.43, -0.08], "O232": [-2.8, 0.65, 4.21], "O180": [3.85, -3.83, -0.31], "Zn47": [-3.92, -0.84, 3.86], "O187": [-5.15, -0.28, 2.29], "Zn51": [4.67, -1.7, 2.99], "Si155": [-5.25, 2.79, -0.65], "O92": [-4.7, -3.64, 0.87], "In35": [4.6, 1.03, 3.8], "Zn57": [3.12, -4.28, 3.43], "O140": [2.33, -2.21, 5.51], "O228": [-4.83, 4.29, -0.14], "O192": [-1.11, 1.65, 6.19], "Zn55": [0.18, -5.25, 3.83], "O117": [3.96, 5.06, 2.32], "O106": [4.65, -3.28, 4.03], "O181": [2.02, 5.4, 4.28], "O189": [-0.14, -4.23, 5.81], "In27": [-3.23, 1.21, 6.34], "O225": [5.38, -0.67, 4.81], "In39": [5.01, -5.22, 0.73], "O89": [-4.1, 2.91, 5.39], "Ga17": [1.41, -3.53, 6.44], "Zn45": [4.45, -2.08, 5.89], "O231": [-3.17, -0.77, 6.94], "Ga2": [2.75, 4.82, 5.92], "O114": [1.2, -2.54, 8.01], "O108": [2.58, -4.78, 7.06], "O221": [-2.79, 2.05, 8.3], "O121": [-5.16, 1.56, 7.47]}}, "change of HSE06's formation energy in a cell of twice the area, eV": 0.25, "higher_forms_without_the_electronic_search": {"r²SCAN": [{"eV_higher": 1.16, "net_spin_moment_mu_B": 1, "new_bonds_angstrom": {"O99–Cu246": 2.14, "O211–Cu246": 1.87, "O218–Cu246": 2.03, "O222–Cu246": 1.98}, "broken_bonds_angstrom": {"In35–O119": 2.74}}, {"eV_higher": 1.22, "net_spin_moment_mu_B": 1, "new_bonds_angstrom": {"Zn55–O189": 2.05, "Zn59–O181": 1.93, "Zn59–Cu246": 2.45, "O90–Cu246": 1.86, "O95–Cu246": 1.94, "O222–Cu246": 1.85}, "broken_bonds_angstrom": {"Ga17–O181": 2.88, "Zn55–O95": 2.89, "Zn59–O90": 3.49, "Zn59–O222": 3.62}}, {"eV_higher": 1.3, "net_spin_moment_mu_B": 1, "new_bonds_angstrom": {"O99–Cu246": 2.14, "O211–Cu246": 1.86, "O213–Cu246": 2.09, "O222–Cu246": 2.03}}, {"eV_higher": 1.62, "net_spin_moment_mu_B": 1, "new_bonds_angstrom": {"Zn42–O204": 1.98, "Zn55–O189": 2.11, "O71–Cu246": 1.87, "O95–Cu246": 1.88, "O222–Cu246": 2.01}, "broken_bonds_angstrom": {"Zn42–O71": 3.22, "Zn55–O95": 2.51}}]}}, {"charge": "+1", "formation_energy_eV": {"HSE06": -1.9, "HISS": -2.65, "r²SCAN": -0.83}, "in_HSE06": {"net_spin_moment_mu_B": 0, "atoms": [{"atom": "Cu246", "bonds_angstrom": {"O211": 1.847, "O213": 1.865}, "bond_angles_degrees": [167.8], "iao_charge": 0.75}, {"atom": "Ga6", "bonds_angstrom": {"O204": 1.861, "O201": 1.892, "O198": 1.901, "O115": 1.911}, "bond_angles_degrees": [89.2, 97.9, 99.1, 104.1, 107.3, 152.3], "iao_charge": 1.09, "iao_charge_in_the_clean_stack": 1.11}, {"atom": "O81", "bonds_angstrom": {"Si156": 1.596, "In23": 2.053}, "bond_angles_degrees": [119.7], "iao_charge": -0.92, "iao_charge_in_the_clean_stack": -0.86}], "new_bonds_angstrom": {"O211–Cu246": 1.85, "O213–Cu246": 1.87}, "broken_bonds_angstrom": {"Ga6–O81": 2.88}, "largest_move_of_a_host_atom_angstrom": {"within 5 Å": 0.5, "beyond": 0.23}, "localised_orbitals": [{"eV": -0.78, "spin": "both", "filling": 1.0, "share_on_the_near_atoms": 0.54, "largest_shares": {"Cu246": 0.48}}, {"eV": -0.45, "spin": "both", "filling": 1.0, "share_on_the_near_atoms": 0.88, "largest_shares": {"Cu246": 0.69}}, {"eV": -0.24, "spin": "both", "filling": 1.0, "share_on_the_near_atoms": 0.96, "largest_shares": {"Cu246": 0.7, "O211": 0.16}}, {"eV": 0.34, "spin": "both", "filling": 1.0, "share_on_the_near_atoms": 0.96, "largest_shares": {"Cu246": 0.76}}], "included_correction_for_periodic_images_eV": 0.07, "near_atoms_angstrom": {"Cu246": [0.0, 0.0, 0.0], "O211": [-1.81, 0.33, -0.14], "O213": [1.73, -0.53, 0.47], "Si156": [-2.34, -1.2, -0.24], "O99": [0.35, 2.27, -1.61], "In29": [1.71, 0.89, 2.07], "O81": [-1.85, -2.03, 1.03], "Si153": [2.78, -0.57, -0.79], "O222": [1.89, 2.35, 0.52], "O195": [-1.8, -1.95, -1.56], "O115": [0.54, -1.02, 2.86], "O118": [2.61, 0.88, -1.55], "Si152": [1.9, 2.31, -1.1], "Zn43": [-2.61, 2.01, 0.35], "Ga6": [0.83, -2.65, 1.9], "O94": [2.39, -1.99, -1.51], "O218": [0.09, 1.73, 3.05], "O198": [1.16, -3.62, 0.3], "O201": [2.56, -2.75, 2.64], "O204": [-0.27, -3.77, 2.9], "In23": [-2.97, -3.62, 1.7]}}, "change of HSE06's formation energy in a cell of twice the area, eV": -0.01, "higher_forms_without_the_electronic_search": {"r²SCAN": [{"eV_higher": 0.04, "net_spin_moment_mu_B": 0, "new_bonds_angstrom": {"O90–Si152": 1.76, "O99–Cu246": 1.87, "O211–Cu246": 1.84}, "broken_bonds_angstrom": {"In39–O90": 3.44, "Zn59–O90": 3.24}}, {"eV_higher": 0.11, "net_spin_moment_mu_B": 0, "new_bonds_angstrom": {"O211–Cu246": 1.82, "O218–Cu246": 1.87}, "broken_bonds_angstrom": {"Ga6–O81": 2.85}}, {"eV_higher": 0.38, "net_spin_moment_mu_B": 0, "new_bonds_angstrom": {"In29–Cu246": 2.62, "O99–Cu246": 2.34, "O211–Cu246": 1.84, "O222–Cu246": 1.97}}, {"eV_higher": 0.74, "net_spin_moment_mu_B": 0, "new_bonds_angstrom": {"Zn55–O189": 2.14, "Zn59–O181": 2.0, "Zn59–Cu246": 2.34, "O90–Cu246": 1.93, "O95–Cu246": 2.06, "O222–Cu246": 2.02}, "broken_bonds_angstrom": {"Ga17–O181": 2.91, "Zn55–O95": 2.57, "Zn59–O90": 3.29, "Zn59–O222": 3.53}}]}}], "charges_tried_and_not_held": {"r²SCAN": {"+4": "a hole lay in the stack's own filled states, wholly or in part", "+3": "the charge or a change of bonds went elsewhere in the stack", "0": "an electron lay in the stack's own empty states, wholly or in part"}}, "agreement_of_the_functionals": {"formation_energies_of_one_sign": "3 of 3"}, "levels_in_a_second_code_eV": {"about": "Single points in VASP 6.6.1, at 600 eV in r²SCAN and 450 eV in HSE06, on the same structures, in the lowest of the spins tried and with no test of where the charge lies, with the same correction, and lined up with our DFT code's band edges by the middle of the clean cell's gap.", "r²SCAN": {"+2/+1": 1.21}}, "run_times": ["r²SCAN relaxation in our DFT code, 2 runs (245 to 246 atoms): 102 to 1,018 s each on 16 vCPUs (AMD EPYC, AMD EPYC 9755).", "search of the defect's forms with the learned potential PET-MAD, 2 runs (246 atoms): 251 to 275 s each on 16 vCPUs (AMD EPYC, Intel Xeon).", "r²SCAN single point with a search for lower states in our DFT code (245 atoms): 126 s on 16 vCPUs (AMD EPYC).", "r²SCAN rough single points on the proposed forms in our DFT code, 8 runs (246 atoms): 77 to 175 s each on 16 vCPUs (AMD EPYC 9755, Intel Xeon 6975P-C).", "r²SCAN relaxation in our DFT code, 38 runs (245 to 246 atoms): 13 to 32 s each on one H100.", "relaxations with a learned potential, and not DFT, 5 runs (246 atoms): 9 to 17 s each on one shared H100.", "r²SCAN single point with a search for lower states in our DFT code, 5 runs (246 atoms): 16 to 33 s each on one H100.", "HSE06 relaxation in our DFT code (245 atoms): 22 s on one H200.", "HSE06 single point with a search for lower states in our DFT code (245 atoms): 39 s on one H200.", "HSE06 relaxation in our DFT code, 9 runs (246 to 491 atoms): 19 to 139 s each on one H100.", "HSE06 single point with a search for lower states in our DFT code, 6 runs (246 atoms): 39 to 82 s each on one H100.", "HISS single point with a search for lower states in our DFT code, 3 runs (246 atoms): 59 to 108 s each on one H100.", "HISS single point with a search for lower states in our DFT code (245 atoms): 61 s on one H200.", "TASK single point with a search for lower states in our DFT code, 3 runs (246 atoms): 16 to 42 s each on one H100.", "TASK single point with a search for lower states in our DFT code (245 atoms): 119 s on 16 vCPUs (AMD EPYC)."]}